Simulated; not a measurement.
{"formula": "CuAlGeSe4", "space_group": "I-4", "property": "surface energy and band edges", "of": {"face": "(1 1 2)", "terminations": ["Se, with 3 Se at 0.15 Å beneath it as cut", "CuAlGe, with 3 Se at 0.75 Å beneath it as cut"]}, "method": {"name": "r²SCAN on a slab", "program": "dft"}, "notes": ["The cut breaks 1.9 Al–Se (2.41 Å), 1.9 Cu–Se (2.43 Å) and 1.9 Ge–Se (2.39 Å) bonds per nm², for the two new faces together.", "The slab's two sides differ, so its energy and stress are their means, and any pair of numbers is in the order of the terminations.", "The slab is bare and stoichiometric. A learned potential (PET-OMat) chose its cut.", "The remaining notes are on the crystal's structure and ground state.", "r²SCAN puts Cu's and Ag's filled d levels too high, so such a compound's gap is typically 0.6 to 1.1 eV too narrow, and can close."], "caution": "Some of these results are doubtful; see the notes after them.", "structure": {"cell": {"a": 5.526, "c": 10.735}, "sites": [["Cu", "2a", 0, 0, 0], ["Al", "2c", 0, 0.5, 0.25], ["Ge", "2b", 0, 0, 0.5], ["Se", "8g", 0.2359, 0.2582, 0.6312]], "relaxed_in": "r²SCAN", "starting_structure": "a calculated one from the Materials Project", "slab": {"atoms": 42, "thickness_A": 19.0, "surface_cell": {"a": 6.64, "b": 7.82, "gamma": 90.0}}}, "values": {"mean_surface_energy_J_per_m2": null, "ionisation_energy_eV": null, "electron_affinity_eV": null}, "ground_state": {"method": "r²SCAN", "program": "dft", "energy_above_hull_meV_per_atom": 0, "magnetic_order": "none"}, "notes_on_the_results": {"notes": ["As cut, the slab has an electric field inside, from a polar cut or from charge that passes between its sides, and it wasn't relaxed. Another termination of this face needn't have one. Such a field tilts a slab's levels, and makes its energy depend on its thickness. So its figures are unreliable, and none is given as a value."], "on_the_method": {"known_error": "None applies, since it gives no value."}}, "run_times": {"this_property": ["The learned potential PET-OMat, first guess at the structure, which DFT may not use (7 atoms): 11 s on 4 vCPUs (AMD EPYC).", "The learned potential PET-OMat, screening and relaxations of candidate slabs, 4 runs (at most 128 atoms): from 73 s (1 face) to 7.3 min (14 faces) on 16 vCPUs, summing to 12 min.", "r²SCAN single point, 35 runs: from 17 s (42 atoms, 6 k-points, cell with vacuum) to 7.2 min (84 atoms, 35 k-points, cell with vacuum) on 16 vCPUs (AMD EPYC), summing to 56 min.", "r²SCAN single point, 7 runs: from 12 s (7 atoms, 112 k-points) to 26 s (14 atoms, 56 k-points) on 4 vCPUs (AMD EPYC), summing to 2.1 min.", "r²SCAN relaxation in a fixed cell, 7 runs (cell with vacuum): from 71 s (42 atoms, 6 k-points, 13 steps) to 4.2 min (84 atoms, 20 k-points, 5 steps) on 16 vCPUs (AMD EPYC), summing to 16 min.", "r²SCAN single point with band energies, 2 runs (cell with vacuum): 2.9 min (56 atoms, 18 k-points, bands at 22 k-points) and 4.5 min (84 atoms, 15 k-points, bands at 17 k-points) on 16 vCPUs (AMD EPYC).", "r²SCAN single point with band energies, 2 runs (7 atoms, bands at 1 k-point): 7 s (4×4×4 k-mesh) and 9 s (5×5×5 k-mesh) on 4 vCPUs (AMD EPYC).", "HSE06 single point with band energies (7 atoms, 5×5×5 k-mesh, bands at 4 k-points): 32 s on 16 vCPUs (AMD EPYC).", "HSE06 single point, 3 runs (6 k-points, cell with vacuum): from 2.8 min (42 atoms) to 8.7 min (56 atoms) on 16 vCPUs (AMD EPYC), summing to 19 min.", "Together these used 30 vCPU-hours.", "These runs were for 9 cuts of its faces together."]}}